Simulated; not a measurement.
{"formula": "HoCu3Fe4O12", "space_group": "Im-3", "property": "lattice thermal conductivity", "of": {"temperature_K": 600}, "method": {"name": "the phonons' Boltzmann equation with three-phonon, four-phonon and isotope scattering but none by spins, and wave-like tunnelling between branches, on forces from r²SCAN+U", "program": "Our DFT code, phono3py 4.13 and FourPhonon 1.3, with our own scripts for the force constants", "known_error": "In our tests near 300 K, some in PBEsol, crystals that were too anharmonic for this method or had imaginary modes came out at 0.3 to 4 times the measured value."}, "notes": ["The forces are those of the antiferromagnetic state that was calculated, at 0 K. Heat that the spins carry is left out, and so is their scattering of phonons. That scattering would lower the lattice's part, above all where the spins are disordered. In our test at 300 K, MnF₂, MnO and MnTe, and NiO and Fe₂O₃ with a U, came out at 0.7 to 1.4 times their measured conductivities, but Cr₂O₃ at 3.4 times.", "Wavevectors q are in the reciprocal axes of the conventional cell.", "Our tests of these vibrations against measurement had no crystal with a partly filled 4f shell in the core.", "The remaining notes are on the crystal's structure and ground state.", "The measured crystal that matches it was made under high pressure, and may be only metastable at normal pressure.", "Ho is calculated as trivalent, with its 4f electrons held in the core, so their moment and levels are left out. Its PAW file is pslibrary's, regenerated with an added f projector that was set by agreement with VASP.", "r²SCAN binds monovalent Cu in oxides too weakly against divalent Cu and the metal, by about 0.1 eV for each Cu atom in our test against measurement. So it makes Cu₂O unstable against CuO and Cu, though the real one is stable.", "In our tests on oxides, the gap in r²SCAN with a U missed measured ones by 0.5 eV on average, and was about as often too wide as too narrow.", "r²SCAN+U can choose the wrong magnetic order, or give one to a crystal that really has none."], "caution": "Some of these results are doubtful; see the notes after them.", "structure": {"cell": {"a": 7.357}, "sites": [["Ho", "2a", 0, 0, 0], ["Cu", "6b", 0, 0.5, 0.5], ["Fe", "8c", 0.25, 0.25, 0.25], ["O", "24g", 0, 0.1644, 0.3078]], "relaxed_in": "r²SCAN+U (U = 2.5 eV on Fe)", "starting_structure": "a measured one from the Crystallography Open Database"}, "values": {"conductivity_W_per_m_K": null}, "ground_state": {"method": "r²SCAN+U", "program": "our DFT code", "energy_above_hull_meV_per_atom": 28, "magnetic_order_without_4f_moments": "antiferromagnetic"}, "notes_on_the_results": {"notes": ["The conductivity isn't settled, since at 600 K the calculated widths of its phonons are on average 9.0% of their frequencies, and we trust this perturbation theory only up to 8%. The fitted force constants give no imaginary phonon.", "The solution itself came to 1.54 W/(m K), as a mean over directions. That and the figures below may be far off, and count as no values. In our tests, crystals that were too anharmonic mostly came out at 0.4 to 0.9 times their measured conductivities, but CuI at 4 times. The force constants were fitted to the forces in 26 randomly displaced supercells, with Born charges found by perturbation theory in our DFT code with PBEsol+U, on the crystal as relaxed in that, with a U of 3.5 eV on Fe.", "The heat capacity is 3.86 MJ/(m³ K). In displacements as large as classical thermal motion's, the cubic forces are 20% of the harmonic ones. The strongest bonds set that figure, which says little of a loosely held atom. Over all the modes, most of which carry little heat, the phonons' widths are on average 9.0% of their frequencies. Four-phonon collisions make 16% of the scattering of those that carry the heat.", "Half of the heat is carried by phonons below 165 cm⁻¹, and nine tenths below 545, in a spectrum that reaches 639. Half is carried by free paths of over 0.81 nm, in modes that hold 5.1% of the heat capacity. Half is carried by phonons that are faster than 2.2 km/s, and half by those that live longer than 0.40 ps. These medians follow whichever modes still carry the heat, so more scattering can raise them.", "By frequency, in steps of 100 cm⁻¹ from zero, the shares of the heat are 30, 27, 19, 5, 4 and 12%, with 3% above 600. By branch, counted from the lowest at each wavevector, the first 6 carry 5, 11, 1, 9, 10 and 10%, and the other 54 together 54%.", "These are the 8 modes with the largest shares of the heat on this mesh of 343 wavevectors, each with its number of equivalent wavevectors, its frequency, speed and lifetime, and their joint share: branch 2 at q = (1/7, 1/7, 0), ×12, 36 cm⁻¹, 3.6 km/s, 3.6 ps, 8.2%; branch 6 at q = (2/7, 1/7, 1/7), ×24, 120 cm⁻¹, 6.4 km/s, 0.35 ps, 3.8%; branch 1 at q = (1/7, 1/7, 0), ×12, 32 cm⁻¹, 2.6 km/s, 2.6 ps, 3.2%; branch 5 at q = (1/7, 1/7, 0), ×12, 59 cm⁻¹, 3.7 km/s, 0.82 ps, 2.0%; branch 15 at q = (3/7, 3/7, 2/7), ×24, 206 cm⁻¹, 3.4 km/s, 0.62 ps, 1.5%; branch 6 at q = (1/7, 1/7, 0), ×12, 79 cm⁻¹, 4.9 km/s, 0.56 ps, 1.4%; branch 6 at q = (2/7, 0, 0), ×6, 102 cm⁻¹, 6.3 km/s, 0.49 ps, 1.4%; branch 2 at q = (2/7, 0, 0), ×6, 49 cm⁻¹, 3.0 km/s, 2.1 ps, 1.4%. The modes nearest Γ also stand for the longer waves that the mesh misses, so their shares, and those of the lowest frequencies, depend on the mesh. The four-phonon rates are sampled at random, so the lifetime and share of a mode that is scattered mostly that way can be far off.", "It would be 11% higher without four-phonon scattering, 5% higher with one isotope of each element, and the same by relaxation times. Tunnelling between modes gives 51% of it, or 0.79 W/(m K), which is left out of the shares of the heat above. Our own correction for the longest sound waves, which phono3py's mesh samples poorly, gives 4% of the conductivity. In grains of 100 nm, whose walls scatter every phonon, it is 1.52 W/(m K), or 99% as much. That includes 0.79 W/(m K) of tunnelling, which was calculated again with the walls' scattering added to the modes' widths. Of the heat in those grains, tunnelling aside, half is carried below 166 cm⁻¹ and nine tenths below 546, and the lowest three branches carry 17%. Tunnelling isn't calculated again for the mean values without four-phonon scattering and with one isotope of each element, but is held at 0.79 W/(m K).", "By the fitted force constants, the lowest optical mode at Γ is 50 cm⁻¹, with 67% of its kinetic energy on Ho, 12% on Fe, 11% on O and 10% on Cu; and the lowest mode of the waves that double the cell, at N, is 51 cm⁻¹, moving the atoms mostly across the wavevector, with 90% of its kinetic energy on Ho. A mode can be low because its atoms are heavy, so these shares needn't show which atom is held most loosely.", "At 600 K its phonons are strongly damped. Heat then also shifts their frequencies, which is left out, and can change the value by a third or more. The 4f levels of Ho, which scatter phonons and hold heat in a real crystal, are left out.", "A separate calculation of its harmonic spectrum, by frozen waves, found no imaginary mode at its own wavevectors."]}, "run_times": {"this_property": ["Drawing of randomly displaced supercells: 3 s on 4 vCPUs (AMD EPYC).", "Our DFT code, r²SCAN+U single point, 30 runs (spin-polarised): from 67 s (160 atoms, 4 k-points) to 7.6 min (200 atoms, 12 k-points) on 16 vCPUs (AMD EPYC), summing to 81 min.", "Our DFT code, PBEsol+U single point (40 atoms, 3×3×3 k-mesh, spin-polarised): 23 s on 4 vCPUs (AMD EPYC).", "Our DFT code, PBEsol+U single point, 2 runs (40 atoms, spin-polarised): 16 s (5×5×5 k-mesh) and 19 s (128 k-points) on 16 vCPUs (AMD EPYC).", "Our DFT code, PBEsol+U relaxation (40 atoms, 54 k-points, spin-polarised, 6 steps): 61 s on 16 vCPUs (AMD EPYC).", "Our DFT code, PBEsol+U single point with band energies, 2 runs (40 atoms, 5×5×5 k-mesh, spin-polarised): 28 s (bands at 19 k-points) and 37 s (bands at 37 k-points) on 16 vCPUs (AMD EPYC).", "Our DFT code, PBEsol+U DFPT permittivity and Born charges with their ground state (40 atoms, 5×5×5 k-mesh, 8×8×8 k-mesh for the field's response in a reduced basis, spin-polarised): 7.5 min on 32 vCPUs (AMD EPYC).", "phono3py and FourPhonon, phonon Boltzmann transport with three-phonon scattering and randomly sampled four-phonon processes, after a fit of force constants to given forces (20 atoms, 343 three-phonon q-points): 2.3 min on 16 vCPUs (Intel Xeon).", "Together these used 27 vCPU-hours."]}}